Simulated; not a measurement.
{"series": "Core levels after adsorption of HfCl4 on the bare nonpolar faces of hexagonal semiconductors", "what_changes": "the compound", "about": "These values are gathered from the members' own records, and the series may have further members that aren't given here. A pair of members is compared in the methods that have both. The methods disagree on it if two put it in opposite orders, each by more than any stated margin, and it's otherwise too close to tell if one is within that margin. Signs are counted likewise. A percentage is null where the mean size is within the margin. Agreement between methods doesn't show that they're right.", "quantities": [{"quantity": "Hf 4f7/2 binding energy from the clean face's vacuum level, in eV", "methods_and_checks": ["Plane-wave PAW DFT in VASP 6.6.1, as the difference of total energies with and without a core hole, corrected on a surface for the hole's periodic images. Each functional takes the same structure, which r²SCAN+rVV10 in our DFT code relaxed, mostly from a learned potential's proposal. Each element's binding energies are tied to one measured line, so the functionals' agreement on their size shows little, and it's their changes between members that test them. The runs have a frozen core, and on our test molecules r²SCAN's 2p shifts of Al, Si, P and S were on average 6 to 7% larger than all-electron PySCF's, by up to 0.6 eV, and some metals' were off by as large a share or more. A small shift whose initial- and final-state parts nearly cancel can be off by a larger one. A member with unlike atoms of an element gives the sort that its note names. Unless the quantity names an element, that atom can be of another element from one member to the next, as the one that binds comes first. Outside metals each face has its own zero, its vacuum level, so a change of binding energy between faces includes that of their potentials, and spectra wouldn't show it as it stands. Members can differ in their site and coverage, and their own records have the known errors."], "members": [{"member": "bare 4H-SiC(11-20)", "note": "4f7/2 of Hf in HfCl4, bonded to 4 Cl, and to C of the surface; its own record has a doubt; its sort is unchecked against measurements. Its energy was slow to settle, probably as electrons drifted into a level that the hole pulls down, so every functional's value may include some or all of that transfer. Its values, but for PBEsol's, are from a second start, which stops sooner, with less transfer of electrons, and where a transfer is real the first may be the better.", "r²SCAN": 22.63, "HSE06": 22.64, "PBEsol": 22.2}, {"member": "bare AlN(10-10)", "note": "4f7/2 of Hf in HfCl4, bonded to 4 Cl, and to 2 N of the surface; its own record has a doubt; its sort is unchecked against measurements. Its energy was slow to settle, probably as electrons drifted into a level that the hole pulls down, so every functional's value may include some or all of that transfer.", "r²SCAN": 22.35, "HSE06": 22.36, "PBEsol": 21.95}, {"member": "bare GaN(10-10)", "note": "4f7/2 of Hf in HfCl4, bonded to 4 Cl, and to 2 N of the surface; its own record has a doubt; its sort is unchecked against measurements. Its energy was slow to settle, probably as electrons drifted into a level that the hole pulls down, so every functional's value may include some or all of that transfer.", "r²SCAN": 22.28, "HSE06": 22.28, "PBEsol": 21.9}, {"member": "bare wurtzite ZnO(10-10)", "note": "4f7/2 of Hf in HfCl4, bonded to 4 Cl, and to 2 O of the surface; its own record has a doubt; its sort is unchecked against measurements. Its energy was slow to settle, probably as electrons drifted into a level that the hole pulls down, so every functional's value may include some or all of that transfer.", "r²SCAN": 22.7, "HSE06": 22.78, "PBEsol": 22.24}], "agreement": {"margin": 0.1, "all methods": {"on_each_member's_sign": {"agree": 4, "disagree": 0}, "on_each_pair's_order": {"agree": 4, "disagree": 0, "too_close_to_tell": 2}}, "HSE06 against r²SCAN": {"on_each_member's_sign": {"agree": 4, "disagree": 0}, "on_each_pair's_order": {"agree": 4, "disagree": 0, "too_close_to_tell": 2}, "mean_difference": 0.025, "mean_absolute_difference_as_percent_of_the_mean_size": 0.1, "mean_absolute_difference_in_changes_between_members_as_percent_of_their_mean_size": 15.6}, "PBEsol against r²SCAN": {"on_each_member's_sign": {"agree": 4, "disagree": 0}, "on_each_pair's_order": {"agree": 4, "disagree": 0, "too_close_to_tell": 2}, "mean_difference": -0.418, "mean_absolute_difference_as_percent_of_the_mean_size": 1.9, "mean_absolute_difference_in_changes_between_members_as_percent_of_their_mean_size": 17.5}}}, {"quantity": "shift from free HfCl4's Hf bonded to 4 Cl, in eV", "methods_and_checks": ["Plane-wave PAW DFT in VASP 6.6.1, as the difference of total energies with and without a core hole, corrected on a surface for the hole's periodic images. Each functional takes the same structure, which r²SCAN+rVV10 in our DFT code relaxed, mostly from a learned potential's proposal. Each element's binding energies are tied to one measured line, so the functionals' agreement on their size shows little, and it's their changes between members that test them. The runs have a frozen core, and on our test molecules r²SCAN's 2p shifts of Al, Si, P and S were on average 6 to 7% larger than all-electron PySCF's, by up to 0.6 eV, and some metals' were off by as large a share or more. A small shift whose initial- and final-state parts nearly cancel can be off by a larger one. A member with unlike atoms of an element gives the sort that its note names. Unless the quantity names an element, that atom can be of another element from one member to the next, as the one that binds comes first. Outside metals each face has its own zero, its vacuum level, so a change of binding energy between faces includes that of their potentials, and spectra wouldn't show it as it stands. Members can differ in their site and coverage, and their own records have the known errors."], "members": [{"member": "bare 4H-SiC(11-20)", "note": "4f7/2 of Hf in HfCl4, bonded to 4 Cl, and to C of the surface; counted from free HfCl4's Hf bonded to 4 Cl; its own record has a doubt; its sort is unchecked against measurements. Its energy was slow to settle, probably as electrons drifted into a level that the hole pulls down, so every functional's value may include some or all of that transfer. Its values, but for PBEsol's, are from a second start, which stops sooner, with less transfer of electrons, and where a transfer is real the first may be the better.", "r²SCAN": -1.64, "HSE06": -1.63, "PBEsol": -1.69}, {"member": "bare AlN(10-10)", "note": "4f7/2 of Hf in HfCl4, bonded to 4 Cl, and to 2 N of the surface; counted from free HfCl4's Hf bonded to 4 Cl; its own record has a doubt; its sort is unchecked against measurements. Its energy was slow to settle, probably as electrons drifted into a level that the hole pulls down, so every functional's value may include some or all of that transfer.", "r²SCAN": -1.92, "HSE06": -1.91, "PBEsol": -1.94}, {"member": "bare GaN(10-10)", "note": "4f7/2 of Hf in HfCl4, bonded to 4 Cl, and to 2 N of the surface; counted from free HfCl4's Hf bonded to 4 Cl; its own record has a doubt; its sort is unchecked against measurements. Its energy was slow to settle, probably as electrons drifted into a level that the hole pulls down, so every functional's value may include some or all of that transfer.", "r²SCAN": -1.99, "HSE06": -1.99, "PBEsol": -1.99}, {"member": "bare wurtzite ZnO(10-10)", "note": "4f7/2 of Hf in HfCl4, bonded to 4 Cl, and to 2 O of the surface; counted from free HfCl4's Hf bonded to 4 Cl; its own record has a doubt; its sort is unchecked against measurements. Its energy was slow to settle, probably as electrons drifted into a level that the hole pulls down, so every functional's value may include some or all of that transfer.", "r²SCAN": -1.57, "HSE06": -1.49, "PBEsol": -1.65}], "agreement": {"margin": 0.1, "all methods": {"on_each_member's_sign": {"agree": 4, "disagree": 0}, "on_each_pair's_order": {"agree": 4, "disagree": 0, "too_close_to_tell": 2}}, "HSE06 against r²SCAN": {"on_each_member's_sign": {"agree": 4, "disagree": 0}, "on_each_pair's_order": {"agree": 4, "disagree": 0, "too_close_to_tell": 2}, "mean_difference": 0.025, "mean_absolute_difference_as_percent_of_the_mean_size": 1.4, "mean_absolute_difference_in_changes_between_members_as_percent_of_their_mean_size": 15.6}, "PBEsol against r²SCAN": {"on_each_member's_sign": {"agree": 4, "disagree": 0}, "on_each_pair's_order": {"agree": 4, "disagree": 0, "too_close_to_tell": 2}, "mean_difference": -0.0375, "mean_absolute_difference_as_percent_of_the_mean_size": 2.1, "mean_absolute_difference_in_changes_between_members_as_percent_of_their_mean_size": 17.5}}}, {"quantity": "Cl 2p3/2 binding energy from the clean face's vacuum level, in eV", "methods_and_checks": ["Plane-wave PAW DFT in VASP 6.6.1, as the difference of total energies with and without a core hole, corrected on a surface for the hole's periodic images. Each functional takes the same structure, which r²SCAN+rVV10 in our DFT code relaxed, mostly from a learned potential's proposal. Each element's binding energies are tied to one measured line, so the functionals' agreement on their size shows little, and it's their changes between members that test them. The runs have a frozen core, and on our test molecules r²SCAN's 2p shifts of Al, Si, P and S were on average 6 to 7% larger than all-electron PySCF's, by up to 0.6 eV, and some metals' were off by as large a share or more. A small shift whose initial- and final-state parts nearly cancel can be off by a larger one. A member with unlike atoms of an element gives the sort that its note names. Unless the quantity names an element, that atom can be of another element from one member to the next, as the one that binds comes first. Outside metals each face has its own zero, its vacuum level, so a change of binding energy between faces includes that of their potentials, and spectra wouldn't show it as it stands. Members can differ in their site and coverage, and their own records have the known errors."], "members": [{"member": "bare 4H-SiC(11-20)", "note": "2p3/2 of Cl in HfCl4, bonded to Hf, and to Si of the surface; its sort is unchecked against measurements", "r²SCAN": 205.29, "HSE06": 205.29, "PBEsol": 205.25}, {"member": "bare AlN(10-10)", "note": "2p3/2 of Cl in HfCl4, bonded to Hf, and to Al of the surface; its sort is unchecked against measurements", "r²SCAN": 204.49, "HSE06": 204.46, "PBEsol": 204.47}, {"member": "bare GaN(10-10)", "note": "2p3/2 of Cl in HfCl4, bonded to Hf, and to Ga of the surface; its sort is unchecked against measurements", "r²SCAN": 204.18, "HSE06": 204.16, "PBEsol": 204.18}, {"member": "bare wurtzite ZnO(10-10)", "note": "2p3/2 of Cl in HfCl4, bonded to Hf, and to Zn of the surface; its sort is unchecked against measurements", "r²SCAN": 204.33, "HSE06": 204.37, "PBEsol": 204.3}], "agreement": {"margin": 0.1, "all methods": {"on_each_member's_sign": {"agree": 4, "disagree": 0}, "on_each_pair's_order": {"agree": 5, "disagree": 0, "too_close_to_tell": 1}}, "HSE06 against r²SCAN": {"on_each_member's_sign": {"agree": 4, "disagree": 0}, "on_each_pair's_order": {"agree": 5, "disagree": 0, "too_close_to_tell": 1}, "mean_difference": -0.0025, "mean_absolute_difference_as_percent_of_the_mean_size": 0.0, "mean_absolute_difference_in_changes_between_members_as_percent_of_their_mean_size": 6.6}, "PBEsol against r²SCAN": {"on_each_member's_sign": {"agree": 4, "disagree": 0}, "on_each_pair's_order": {"agree": 6, "disagree": 0}, "mean_difference": -0.0225, "mean_absolute_difference_as_percent_of_the_mean_size": 0.0, "mean_absolute_difference_in_changes_between_members_as_percent_of_their_mean_size": 3.7}}}, {"quantity": "shift from free HfCl4's Cl bonded to Hf, in eV", "methods_and_checks": ["Plane-wave PAW DFT in VASP 6.6.1, as the difference of total energies with and without a core hole, corrected on a surface for the hole's periodic images. Each functional takes the same structure, which r²SCAN+rVV10 in our DFT code relaxed, mostly from a learned potential's proposal. Each element's binding energies are tied to one measured line, so the functionals' agreement on their size shows little, and it's their changes between members that test them. The runs have a frozen core, and on our test molecules r²SCAN's 2p shifts of Al, Si, P and S were on average 6 to 7% larger than all-electron PySCF's, by up to 0.6 eV, and some metals' were off by as large a share or more. A small shift whose initial- and final-state parts nearly cancel can be off by a larger one. A member with unlike atoms of an element gives the sort that its note names. Unless the quantity names an element, that atom can be of another element from one member to the next, as the one that binds comes first. Outside metals each face has its own zero, its vacuum level, so a change of binding energy between faces includes that of their potentials, and spectra wouldn't show it as it stands. Members can differ in their site and coverage, and their own records have the known errors."], "members": [{"member": "bare 4H-SiC(11-20)", "note": "2p3/2 of Cl in HfCl4, bonded to Hf, and to Si of the surface; counted from free HfCl4's Cl bonded to Hf; its sort is unchecked against measurements", "r²SCAN": -0.84, "HSE06": -0.86, "PBEsol": -0.89}, {"member": "bare AlN(10-10)", "note": "2p3/2 of Cl in HfCl4, bonded to Hf, and to Al of the surface; counted from free HfCl4's Cl bonded to Hf; its sort is unchecked against measurements", "r²SCAN": -1.64, "HSE06": -1.69, "PBEsol": -1.67}, {"member": "bare GaN(10-10)", "note": "2p3/2 of Cl in HfCl4, bonded to Hf, and to Ga of the surface; counted from free HfCl4's Cl bonded to Hf; its sort is unchecked against measurements", "r²SCAN": -1.95, "HSE06": -1.99, "PBEsol": -1.95}, {"member": "bare wurtzite ZnO(10-10)", "note": "2p3/2 of Cl in HfCl4, bonded to Hf, and to Zn of the surface; counted from free HfCl4's Cl bonded to Hf; its sort is unchecked against measurements", "r²SCAN": -1.8, "HSE06": -1.78, "PBEsol": -1.84}], "agreement": {"margin": 0.1, "all methods": {"on_each_member's_sign": {"agree": 4, "disagree": 0}, "on_each_pair's_order": {"agree": 5, "disagree": 0, "too_close_to_tell": 1}}, "HSE06 against r²SCAN": {"on_each_member's_sign": {"agree": 4, "disagree": 0}, "on_each_pair's_order": {"agree": 5, "disagree": 0, "too_close_to_tell": 1}, "mean_difference": -0.0225, "mean_absolute_difference_as_percent_of_the_mean_size": 2.1, "mean_absolute_difference_in_changes_between_members_as_percent_of_their_mean_size": 6.6}, "PBEsol against r²SCAN": {"on_each_member's_sign": {"agree": 4, "disagree": 0}, "on_each_pair's_order": {"agree": 6, "disagree": 0}, "mean_difference": -0.03, "mean_absolute_difference_as_percent_of_the_mean_size": 1.9, "mean_absolute_difference_in_changes_between_members_as_percent_of_their_mean_size": 4.6}}}, {"quantity": "shift from the substrate's own line, of a surface atom that the species has changed, in eV", "methods_and_checks": ["Plane-wave PAW DFT in VASP 6.6.1, as the difference of total energies with and without a core hole, corrected on a surface for the hole's periodic images. Each functional takes the same structure, which r²SCAN+rVV10 in our DFT code relaxed, mostly from a learned potential's proposal. Each element's binding energies are tied to one measured line, so the functionals' agreement on their size shows little, and it's their changes between members that test them. The runs have a frozen core, and on our test molecules r²SCAN's 2p shifts of Al, Si, P and S were on average 6 to 7% larger than all-electron PySCF's, by up to 0.6 eV, and some metals' were off by as large a share or more. A small shift whose initial- and final-state parts nearly cancel can be off by a larger one. A member with unlike atoms of an element gives the sort that its note names. Unless the quantity names an element, that atom can be of another element from one member to the next, as the one that binds comes first. Outside metals each face has its own zero, its vacuum level, so a change of binding energy between faces includes that of their potentials, and spectra wouldn't show it as it stands. Members can differ in their site and coverage, and their own records have the known errors."], "members": [{"member": "bare 4H-SiC(11-20)", "note": "2p3/2 of surface Si bonded to 3 C, and to Cl of the species; the mean of 1 at 0.35 and 1 at 0.73 in r²SCAN; its sort is unchecked against measurements", "r²SCAN": 0.54, "HSE06": 0.58, "PBEsol": 0.48}, {"member": "bare AlN(10-10)", "note": "2p3/2 of surface Al bonded to 3 N, and to Cl of the species; the mean of 2 at 0.56 and 2 at 1.25 in r²SCAN; its sort is unchecked against measurements", "r²SCAN": 0.91, "HSE06": 0.94, "PBEsol": 0.84}, {"member": "bare GaN(10-10)", "note": "2p3/2 of surface Ga bonded to 3 N, and to Cl of the species; the mean of 2 at 0.41 and 2 at 1.00 in r²SCAN; its sort is unchecked against measurements", "r²SCAN": 0.7, "HSE06": 0.76, "PBEsol": 0.65}, {"member": "bare wurtzite ZnO(10-10)", "note": "2p3/2 of surface Zn bonded to 3 O, and to Cl of the species; the mean of 2 at 0.35 and 2 at 1.00 in r²SCAN; its sort is unchecked against measurements", "r²SCAN": 0.68, "HSE06": 0.7, "PBEsol": 0.64}], "agreement": {"margin": 0.1, "all methods": {"on_each_member's_sign": {"agree": 4, "disagree": 0}, "on_each_pair's_order": {"agree": 5, "disagree": 0, "too_close_to_tell": 1}}, "HSE06 against r²SCAN": {"on_each_member's_sign": {"agree": 4, "disagree": 0}, "on_each_pair's_order": {"agree": 5, "disagree": 0, "too_close_to_tell": 1}, "mean_difference": 0.0375, "mean_absolute_difference_as_percent_of_the_mean_size": 5.3, "mean_absolute_difference_in_changes_between_members_as_percent_of_their_mean_size": 11.5}, "PBEsol against r²SCAN": {"on_each_member's_sign": {"agree": 4, "disagree": 0}, "on_each_pair's_order": {"agree": 5, "disagree": 0, "too_close_to_tell": 1}, "mean_difference": -0.055, "mean_absolute_difference_as_percent_of_the_mean_size": 7.8, "mean_absolute_difference_in_changes_between_members_as_percent_of_their_mean_size": 8.8}}}]}